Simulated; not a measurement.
{"material": "amorphous Ge₂₀S₄₂Te₃₈", "nominal_atomic_percent": {"Ge": 20.0, "S": 42.0, "Te": 38.0}, "how_its_cells_were_made": "A learned potential (a NEP) cooled 6 melts of about 100 atoms (starting temperature 1200 K) at 0.7 K/ps, under 0.3 GPa, and another, PET-MAD, annealed them. VASP, in r²SCAN+rVV10 without spin, then relaxed each glass's atoms and volume at 0 K. The melts were cooled under a load, which was chosen to bring six trial glasses near their measured densities. So fast a quench leaves more disorder than a real glass has, and the composition may really crystallise or unmix.", "caution": "Some of these results are doubtful; see the notes after them.", "cell": "Number 2 of 6. One cell's values scatter about the glass's.", "atoms_in_the_cell": {"Ge": 20, "S": 42, "Te": 38}, "structure": {"method": "A learned potential's quench, last relaxed in r²SCAN+rVV10 by our DFT code.", "cubic_cell_side_angstrom": 14.628, "positions_angstrom": {"Ge": [[3.44, 6.74, 8.09], [10.92, 2.87, 8.53], [8.79, 2.87, 1.21], [13.31, 12.28, 2.77], [12.78, 3.48, 5.89], [3.83, 3.89, 8.52], [7.21, 2.5, 3.68], [9.74, 6.37, 11.76], [10.98, 14.62, 10.35], [12.24, 11.37, 5.83], [5.84, 2.16, 6.24], [12.0, 11.86, 10.71], [11.82, 4.31, 2.76], [13.97, 9.68, 8.64], [1.47, 8.72, 5.89], [11.27, 9.23, 13.09], [14.6, 6.09, 3.95], [8.43, 1.45, 8.65], [12.98, 7.06, 10.88], [1.2, 12.16, 5.05]], "S": [[0.1, 4.14, 5.01], [4.17, 2.54, 10.26], [10.37, 4.31, 12.23], [12.29, 4.46, 7.85], [6.38, 0.89, 8.02], [10.44, 10.42, 11.36], [3.76, 2.83, 6.54], [0.72, 13.16, 3.12], [10.91, 7.14, 10.03], [1.71, 10.14, 4.19], [14.1, 12.53, 6.47], [11.36, 10.18, 0.43], [1.99, 5.13, 8.65], [3.63, 8.43, 9.52], [13.76, 5.03, 11.37], [12.82, 6.3, 2.58], [7.6, 6.09, 11.13], [12.1, 9.72, 7.44], [5.33, 5.54, 8.24], [6.74, 3.62, 1.79], [12.1, 1.88, 10.16], [11.39, 12.97, 8.89], [13.35, 2.66, 2.46], [8.75, 1.87, 13.84], [10.14, 1.17, 7.23], [5.65, 1.04, 4.31], [6.92, 5.18, 12.87], [3.31, 7.45, 5.97], [14.2, 7.61, 5.57], [14.36, 7.58, 9.24], [10.93, 4.1, 4.77], [12.75, 10.41, 3.86], [8.88, 3.59, 9.14], [7.35, 3.65, 5.59], [9.11, 1.58, 2.98], [11.89, 13.61, 12.13], [9.7, 7.71, 13.55], [10.34, 4.52, 1.11], [13.27, 8.35, 12.68], [8.75, 0.21, 10.5], [1.36, 10.03, 7.7], [14.08, 11.08, 10.4]], "Te": [[4.51, 10.7, 13.64], [2.06, 10.29, 12.49], [12.38, 0.92, 1.12], [9.0, 8.68, 4.66], [6.75, 2.76, 12.79], [4.25, 8.87, 2.49], [14.06, 1.82, 13.37], [1.96, 7.48, 12.96], [7.4, 11.63, 0.33], [2.58, 0.82, 0.92], [9.58, 12.47, 2.02], [11.66, 14.11, 3.57], [8.19, 9.58, 8.85], [5.02, 11.16, 6.16], [5.89, 10.95, 3.53], [3.9, 13.22, 1.89], [6.29, 9.78, 11.72], [4.84, 13.78, 11.54], [4.21, 7.1, 11.46], [6.2, 14.08, 0.6], [3.03, 4.54, 13.52], [3.24, 13.37, 6.05], [7.83, 6.58, 3.35], [13.31, 11.83, 0.19], [2.84, 12.86, 9.97], [0.92, 4.1, 0.64], [0.95, 1.45, 7.63], [6.99, 8.54, 6.61], [9.56, 11.71, 6.27], [6.44, 7.75, 1.28], [13.36, 0.93, 6.08], [8.24, 13.16, 4.33], [6.37, 11.87, 9.87], [0.94, 14.08, 13.81], [12.45, 4.71, 13.38], [2.1, 6.03, 2.51], [0.74, 0.14, 10.06], [2.09, 2.55, 11.57]]}}, "density": {"method": "The volume that VASP's r²SCAN+rVV10 gave after the learned potential's quench.", "known_error": "It was about 4% under the measured density in 32 chalcogenide glasses and films.", "g_per_cm3": 4.06}, "thermal_conductivity": {"method": "Calculated by the harmonic theory of Allen and Feldman, in r²SCAN+rVV10 without spin, by our plane-wave PAW DFT code. That relaxed the cell's atoms again at its volume, to 0.003 eV/Å, and found its force constants by perturbation theory, at 300 eV and Γ. They were interpolated to 4×4×4 wavevectors. The long-ranged forces of the Born charges are left out in this cell, where the filled and empty levels at that k-point, which may be a defect's, lie within 0.5 eV, and the levels there are smeared by 0.05 eV. A mode's diffusivity sums its couplings to the others by the heat flux, and we gave that sum's delta function a Gaussian's standard deviation of 0.44 meV, which is four spacings of the lower half of the modes. The modes have Bose–Einstein statistics, and the structure is frozen at every temperature. Anharmonicity, the long free paths of sound waves, any electrons' heat and a film's interfaces are left out.", "known_error": "It usually reads low, and it failed its check on changes. For about 35 chalcogenide glasses and films at room temperature, it gave a median of about 0.75 of the measured value, and 0.6 to 1.15 for eight in ten. Most bulk selenides read about 0.7, as did Ge₂Sb₂Te₅, the best-measured film, while one laboratory's films and two Te-rich glasses mostly read high. It followed the changes among bulk Ge–Ga–Se glasses, but among like tellurides it did worse than assuming none. Other temperatures are unchecked, and many such glasses soften or crystallise below 600 K.", "at_300_k_w_per_m_k": 0.14, "along_x_y_and_z_at_300_k_w_per_m_k": [0.131, 0.153, 0.137], "by_temperature_w_per_m_k": {"100 K": 0.124, "150 K": 0.132, "200 K": 0.136, "250 K": 0.139, "300 K": 0.14, "400 K": 0.142, "500 K": 0.142, "600 K": 0.143}}, "notes_on_the_results": {"caution": ["Some or all of this glass's cells have partly unmixed, into domains about as wide as a cell. So the values can depend on the cell's size, and needn't be a uniform glass's. "]}, "run_times": ["r²SCAN+rVV10 relaxation, perturbation theory and Allen–Feldman sums in our DFT code (100 atoms): 737 s on 16 vCPUs (AMD EPYC)."]}